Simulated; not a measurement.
{"formula": "Y5Pd2Ag", "space_group": "I4/mcm", "property": "relaxed structure and formation energy", "method": {"name": "r²SCAN", "program": "dft", "known_error": "On alloys and other crystals with few anions or none in our tests, it missed measured formation enthalpies by 0.05 eV per atom and volumes by 1.5% on average. Its competing phases and elements may have used any of our builds. Put on one zero, their energies agreed within 0.13 meV per atom in nine of ten, but about one magnetic run in fifty ended in another state."}, "notes": ["A learned potential took the relaxation's first steps, and DFT finished it. No distortion of lower symmetry was looked for, except any that an order of spins or orbitals brings, so the crystal may be unstable against one.", "The hull is built from a list of measured and predicted phases of these elements, in the same method. Most of those were relaxed by a learned potential and then loosely by DFT, which in a few left the potential's cell as it was.", "In our tests the cohesive energies of 22 transition metals missed by 0.4 eV per atom on average, and a compound carries its elements' errors in proportion.", "The states at the Fermi level are averaged over about 0.1 eV.", "A label such as Y1 counts that element's sites, in the structure's order.", "The formation energy is relative to hcp Y (ferromagnetic in r²SCAN, unlike the real metal; the moments lower that metal by about 40 meV per Y atom), fcc Pd (ferromagnetic in r²SCAN, unlike the real metal; the moments lower that metal by about 10 meV per Pd atom) and fcc Ag.", "Our list of phases has no other structure of this formula, so none was compared."], "caution": "Some of these results are doubtful; see the notes after them.", "values": {"formation_energy_eV_per_atom": -0.531, "energy_above_hull_meV_per_atom": 20, "cohesive_energy_eV_per_atom": 4.49, "band_gap_eV": 0.0, "states_at_fermi_level_per_eV_per_atom": 0.9, "unenhanced_sommerfeld_coefficient_mJ_per_K2_per_mol_of_atoms": 2.13, "density_g_per_cm3": 6.25, "volume_Å3_per_atom": 25.4, "magnetic_order": "ferromagnetic", "kind_of_order_is_decided_in_this_method": true, "net_moment_μB_per_formula_unit": 0.62, "dimensions_of_bonding": 3, "is_polar": false, "nearest_neighbours_Å": {"Pd–Pd": 2.95, "Y–Pd": 2.95, "Y–Ag": 3.27}, "neighbours": {"Y1": "4 Pd at 3.05 Å, 2 Ag at 3.33 Å and 8 Y at 3.49 Å", "Y2": "3 Pd (1 at 2.95 and 2 at 2.98 Å), 2 Ag at 3.27 Å and 7 Y at 3.49 to 3.82 Å", "Pd": "1 Pd at 2.95 Å and 8 Y (2 at 2.95, 4 at 2.98 and 2 at 3.05 Å)", "Ag": "10 Y (8 at 3.27 and 2 at 3.33 Å)"}, "lowest_mixture_of_other_formulas": [{"formula": "Y3Pd", "space_group": "Pnma", "share_of_atoms": 0.5, "formation_energy_eV_per_atom": -0.481, "structure_is_from": "the Materials Project"}, {"formula": "YAg", "space_group": "Pm-3m", "share_of_atoms": 0.25, "formation_energy_eV_per_atom": -0.323, "structure_is_from": "the Materials Project"}, {"formula": "YPd", "space_group": "Cmcm", "share_of_atoms": 0.25, "formation_energy_eV_per_atom": -0.921, "structure_is_from": "the Materials Project"}], "energy_above_that_mixture_meV_per_atom": 20}, "structure": {"cell": {"a": 7.814, "c": 13.311}, "sites": [["Y", "4c", 0, 0, 0], ["Y", "16l", 0.1607, 0.6607, 0.1417], ["Pd", "8h", 0.3665, 0.8665, 0], ["Ag", "4a", 0, 0, 0.25]], "relaxed_in": "r²SCAN", "before_relaxation": {"source": "a calculated one from the Alexandria database", "space_group": "I4/mcm", "cell": {"a": 7.833, "c": 13.382}, "sites": [["Y", "4c", 0, 0, 0], ["Y", "16l", 0.1604, 0.6604, 0.142], ["Pd", "8h", 0.3667, 0.8667, 0], ["Ag", "4a", 0, 0, 0.25]]}}, "notes_on_the_results": {"notes": ["DFT often gives a metal weak moments that the real one lacks, so this one's may not be real."]}, "run_times": {"relaxation_and_ground_state": ["The learned potential PET-MAD, first guess at the structure, which DFT may not use (16 atoms): 11 s on 4 vCPUs (Intel Xeon).", "r²SCAN single point, 7 runs (16 atoms): from 12 s (75 k-points, light settings) to 41 s (75 k-points, spin-polarised, light settings) on 4 vCPUs, summing to 3.6 min.", "r²SCAN single point, 4 runs (16 atoms, spin-polarised): from 16 s to 38 s (both of those: 75 k-points, light settings) on 16 vCPUs (AMD EPYC), summing to 1.8 min.", "r²SCAN relaxation, 2 runs (16 atoms): 27 s (245 k-points, 5 steps) and 48 s (5×5×5 k-mesh, spin-polarised, 7 steps) on 16 vCPUs (AMD EPYC).", "r²SCAN single point with band energies (16 atoms, 245 k-points, bands at 70 k-points, spin-polarised): 43 s on 16 vCPUs (AMD EPYC).", "Together these used 75 vCPU-minutes."]}}